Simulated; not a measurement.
{"formula": "Na8Sb2Se", "space_group": "Immm", "property": "Mössbauer parameters", "of": {"nucleus": "121Sb"}, "method": {"name": "r²SCAN+rVV10", "program": "dft", "known_error": "In our tests its isomer shifts missed 16 measured ones by 0.5 mm/s on average, and its quadrupole couplings missed 83 measured ones of various elements, three of them Sb's, by 10% in the median."}, "notes": ["The parameters are for atoms at rest. Velocities are for the γ ray of 37.13 keV. The coupling is eQVzz, for the ground level's tabulated quadrupole moment Q of −543 mb (Stone, IAEA, INDC(NDS)-0833, 2021).", "The isomer shift is against InSb, from the density at the nucleus by a straight line that is fitted to the measured shifts of 16 sites. In our tests that line put InSb itself at +0.47 mm/s, and not at zero. How well it ranks similar crystals hasn't been tested.", "Spin–orbit coupling is left out, which can move the gradients at and beside Sb. In our tests it moved some heavy elements' by next to nothing, and Bi's in Bi₂Se₃ by over half.", "The remaining notes are on the crystal's structure and ground state.", "Without spin–orbit coupling, a narrow gap in r²SCAN+rVV10 of a compound of Sb, Te, Hg or Tl can be too wide as well as too narrow."], "values": {"sites": {"Sb": {"isomer_shift_mm_per_s": 1.34, "quadrupole_coupling_mm_per_s": 2.57, "Vzz_1e21_V_per_m2": -5.86, "asymmetry": 0.04, "Vzz_axis": "along a"}}}, "structure": {"cell": {"a": 5.249, "b": 6.93, "c": 15.88}, "sites": [["Na", "4g", 0, 0.2607, 0], ["Na", "4i", 0, 0, 0.1982], ["Na", "8l", 0, 0.2434, 0.3582], ["Sb", "4j", 0.5, 0, 0.3251], ["Se", "2b", 0, 0.5, 0.5]], "relaxed_in": "r²SCAN+rVV10", "starting_structure": "a calculated one from the Alexandria database"}, "ground_state": {"method": "r²SCAN+rVV10", "program": "dft", "energy_above_hull_meV_per_atom": 29, "magnetic_order": "none"}, "notes_on_the_results": {"notes": ["By Löwdin's projections, Sb's valence shell holds 1.73 s and 4.80 p electrons, of which the p orbital along the axis of Vzz holds 1.62 electrons, and the two across it 1.59 each on average. These counts move charge from anions to cations, so they compare only between sites with like neighbours, and to about 0.03 electron. In our tests an imbalance of under 0.2 electron followed the gradient poorly. In a few test crystals an s electron was worth about −19 mm/s of shift, and a p electron +1."]}, "run_times": {"this_property": ["r²SCAN+rVV10 single point with electric field gradients (11 atoms, 144 k-points): 21 s on 4 vCPUs (Intel Xeon).", "r²SCAN+rVV10 single point (11 atoms, 144 k-points): 49 s on 4 vCPUs (Intel Xeon).", "Together these used 4.7 vCPU-minutes."]}}